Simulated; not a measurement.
{"formula": "PtH2Br4", "space_group": "P-1", "property": "effective masses", "method": {"name": "r²SCAN+rVV10 without spin–orbit coupling or phonons, as the bare bands' conductivity masses, averaged over each edge's carriers at 300 K", "program": "The DFT code and BoltzTraP2 26.3.1", "known_error": "In our tests against HSE06 with spin–orbit coupling, r²SCAN's mean masses were 8% off for the electrons of 12 semiconductors and 13% off for the holes of nine, which were mostly too light."}, "notes": ["A carrier's mass is the harmonic mean over directions.", "The distance to the next band is the least at one k-point, among the states within 0.1 eV of the edge.", "Spin–orbit coupling on its heavy atoms can change the masses markedly.", "Coordinates of k are in the reciprocal axes of the conventional cell.", "The remaining notes are on the crystal's structure and ground state.", "In our tests on compounds of Rh, Ir, Pd, Pt or Au with oxygen or a halogen, the gap in r²SCAN+rVV10 was typically 30 to 50% narrower than HSE06's, which may itself be too wide.", "With spin–orbit coupling a gap in r²SCAN+rVV10 is usually too narrow, so it needn't be nearer the real one than the gap without."], "caution": "The crystal's structure or ground state is in some doubt; see the notes after the results.", "values": {"electron_mass_mₑ": 0.78, "electron_masses_by_direction_mₑ": {"at 11° from [10−1]": 0.39, "at 23° from [1−11]": 0.8, "at 17° from [110]": 18}, "electron_density_of_states_mass_mₑ": 1.8, "effective_density_of_conduction_states_at_300_K_per_cm3": 6.3e+19, "conduction_bottom_at": "zone-boundary point k = (0, 0.5, 0)", "distance_to_the_next_conduction_band_eV": 2.38, "hole_mass_mₑ": 1.7, "hole_masses_by_direction_mₑ": {"at 9° from [110]": 0.87, "at 26° from [1−10]": 2.1, "at 8° from the normal to the ab plane": 6.7}, "hole_density_of_states_mass_mₑ": 3.7, "effective_density_of_valence_states_at_300_K_per_cm3": 1.8e+20, "valence_top_at": "zone-boundary point k = (0.5, 0.5, 0.5)", "distance_to_the_next_valence_band_eV": 0.2}, "structure": {"cell": {"a": 4.242, "b": 5.67, "c": 7.76, "alpha": 61.88, "beta": 82.21, "gamma": 90.08}, "sites": [["Pt", "1a", 0, 0, 0], ["H", "2i", 0.0139, 0.3438, 0.2384], ["Br", "2i", 0.2095, 0.9447, 0.7141], ["Br", "2i", 0.2471, 0.5992, 0.2148]], "relaxed_in": "r²SCAN+rVV10", "starting_structure": "a calculated one from the Alexandria database"}, "ground_state": {"method": "r²SCAN+rVV10", "program": "dft", "energy_above_hull_meV_per_atom": 65, "magnetic_order": "none"}, "notes_on_the_results": {"notes": ["The remaining notes are on the crystal's structure and ground state.", "The crystal's relaxation moved far from the starting structure."]}, "run_times": {"this_property": ["r²SCAN+rVV10 single point with band energies, 5 runs (7 atoms, 60 k-points): from 6 s (bands at 305 k-points) to 11 s (bands at 320 k-points) on 16 vCPUs (Intel Xeon), summing to 43 s.", "BoltzTraP2, band interpolation and Boltzmann transport (7 atoms, 4 bands, 707 irreducible k-points): 11 s on 4 vCPUs (AMD EPYC).", "Together these used 12 vCPU-minutes."]}}